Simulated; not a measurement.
{"series": "On surfaces of HfF₄, Al(C₂H₅)₃ hands one C₂H₅ to a metal atom, and leaves with one of the surface's halogen atoms", "what_changes": "the face or the site", "about": "These values are gathered from the members' own records, and the series may have further members that aren't given here. A pair of members is compared in the methods that have both. The methods disagree on it if two put it in opposite orders, each by more than any stated margin, and it's otherwise too close to tell if one is within that margin. Signs are counted likewise. A percentage is null where the mean size is within the margin. Agreement between methods doesn't show that they're right.", "quantities": [{"quantity": "the barrier from the lowest earlier minimum on the surface to the saddle, in eV", "methods_and_checks": ["A model of a step in thermal atomic layer etching. Materials and reagents are varied systematically, so this pair needn't be a known or workable etch. A star marks what is bound to the surface. Each gas is the one written molecule, though some would condense or form dimers, as those of Al and Ga do strongly. Plane-wave PAW DFT on slabs in the DFT code, with no zero-point terms. A learned potential proposed the structures, r²SCAN+rVV10 converged them, and any other method is a single point on those. This sort missed our check against the temperatures at which chlorosilanes begin to exchange Cl for F on fluoride powders, which tests only an order. Over 14 cases, the path's highest point over the free reagent in r²SCAN+rVV10 put 16 of 22 like pairs (73%) in the measured order, where the mark was 75% and chance gives 50%. No other reagent or sort of surface was tested. Si(CH₃)₄, which doesn't react, lay above SiCl₄ on 5 of the 5 fluorides that have both values, where the mark was 5 of 6. No single step's measured barrier was found. RPBE has no dispersion term, so can put a state that dispersion binds, as it does a large adsorbed molecule, far too high. The methods' agreement is therefore also counted without it. A search with twice the effort and another seed led DFT to a highest saddle or a product over 0.1 eV lower in 8 of 28 repeated cases (by up to 1.19 eV), and to another sort of outcome in 3. On bare oxides alone, it found a lower one in 4 of 7. "], "members": [{"member": "HfF₄(100)", "note": "F* + Al(C₂H₅)₃ → C₂H₅* + AlF(C₂H₅)₂. Al goes to a terminal F of the same Hf atom. The Al–F bond is already made at the path's start, and its forming may have a barrier. In r²SCAN+rVV10 this path's own products lie 1.6 eV above the saddle.", "r²SCAN+rVV10": 0.26, "HSE06-D3(BJ)": 0.24, "rev-vdW-DF2": 0.21, "RPBE": 0.13, "ωB97M-V": 0.2}, {"member": "amorphous HfF₄", "note": "F* + Al(C₂H₅)₃ → C₂H₅* + AlF(C₂H₅)₂. Al goes to a terminal F of the same Hf atom. The Al–F bond is already made at the path's start, and its forming may have a barrier. In r²SCAN+rVV10 this path's own products lie 1.6 eV above the saddle. Its own record lists a doubt.", "r²SCAN+rVV10": 0.08, "HSE06-D3(BJ)": 0.07, "rev-vdW-DF2": 0.07, "RPBE": 0.0, "ωB97M-V": 0.05}], "agreement": {"margin": 0.03, "all methods but RPBE": {"on_each_member's_sign": {"agree": 2, "disagree": 0}, "on_each_pair's_order": {"agree": 1, "disagree": 0}}, "all methods": {"on_each_member's_sign": {"agree": 1, "disagree": 0, "too_close_to_tell": 1}, "on_each_pair's_order": {"agree": 1, "disagree": 0}}, "HSE06-D3(BJ) against r²SCAN+rVV10": {"on_each_member's_sign": {"agree": 2, "disagree": 0}, "on_each_pair's_order": {"agree": 1, "disagree": 0}, "mean_difference": -0.015, "mean_absolute_difference_as_percent_of_the_mean_size": 8.8, "mean_absolute_difference_in_changes_between_members_as_percent_of_their_mean_size": 5.6}, "rev-vdW-DF2 against r²SCAN+rVV10": {"on_each_member's_sign": {"agree": 2, "disagree": 0}, "on_each_pair's_order": {"agree": 1, "disagree": 0}, "mean_difference": -0.03, "mean_absolute_difference_as_percent_of_the_mean_size": 17.6, "mean_absolute_difference_in_changes_between_members_as_percent_of_their_mean_size": 22.2}, "ωB97M-V against r²SCAN+rVV10": {"on_each_member's_sign": {"agree": 2, "disagree": 0}, "on_each_pair's_order": {"agree": 1, "disagree": 0}, "mean_difference": -0.045, "mean_absolute_difference_as_percent_of_the_mean_size": 26.5, "mean_absolute_difference_in_changes_between_members_as_percent_of_their_mean_size": 16.7}, "RPBE against r²SCAN+rVV10": {"on_each_member's_sign": {"agree": 1, "disagree": 0, "too_close_to_tell": 1}, "on_each_pair's_order": {"agree": 1, "disagree": 0}, "mean_difference": -0.105, "mean_absolute_difference_as_percent_of_the_mean_size": 61.8, "mean_absolute_difference_in_changes_between_members_as_percent_of_their_mean_size": 27.8}}}, {"quantity": "the largest rise on the whole way from the reactants to the products, any desorption included, in eV", "methods_and_checks": ["A model of a step in thermal atomic layer etching. Materials and reagents are varied systematically, so this pair needn't be a known or workable etch. A star marks what is bound to the surface. Each gas is the one written molecule, though some would condense or form dimers, as those of Al and Ga do strongly. Plane-wave PAW DFT on slabs in the DFT code, with no zero-point terms. A learned potential proposed the structures, r²SCAN+rVV10 converged them, and any other method is a single point on those. This sort missed our check against the temperatures at which chlorosilanes begin to exchange Cl for F on fluoride powders, which tests only an order. Over 14 cases, the path's highest point over the free reagent in r²SCAN+rVV10 put 16 of 22 like pairs (73%) in the measured order, where the mark was 75% and chance gives 50%. No other reagent or sort of surface was tested. Si(CH₃)₄, which doesn't react, lay above SiCl₄ on 5 of the 5 fluorides that have both values, where the mark was 5 of 6. No single step's measured barrier was found. RPBE has no dispersion term, so can put a state that dispersion binds, as it does a large adsorbed molecule, far too high. The methods' agreement is therefore also counted without it. A search with twice the effort and another seed led DFT to a highest saddle or a product over 0.1 eV lower in 8 of 28 repeated cases (by up to 1.19 eV), and to another sort of outcome in 3. On bare oxides alone, it found a lower one in 4 of 7. "], "members": [{"member": "HfF₄(100)", "note": "F* + Al(C₂H₅)₃ → C₂H₅* + AlF(C₂H₅)₂. Al goes to a terminal F of the same Hf atom. The Al–F bond is already made at the path's start, and its forming may have a barrier. In r²SCAN+rVV10 this path's own products lie 1.6 eV above the saddle. It runs up to products 0.2 eV above their lowest form.", "r²SCAN+rVV10": 2.13, "HSE06-D3(BJ)": 1.97, "rev-vdW-DF2": 1.72, "RPBE": 0.5, "ωB97M-V": 2.13}, {"member": "amorphous HfF₄", "note": "F* + Al(C₂H₅)₃ → C₂H₅* + AlF(C₂H₅)₂. Al goes to a terminal F of the same Hf atom. The Al–F bond is already made at the path's start, and its forming may have a barrier. In r²SCAN+rVV10 this path's own products lie 1.6 eV above the saddle. In r²SCAN+rVV10 it is the leaving molecule's desorption (with any later settling of the surface), after the exchange, from the most strongly bound state that a separate search found, into which no path was calculated. Along the path alone it's 2.03 eV. It runs up to products 0.2 eV above their lowest form. Its own record lists a doubt.", "r²SCAN+rVV10": 2.2, "HSE06-D3(BJ)": 2.07, "rev-vdW-DF2": 1.78, "RPBE": 0.5, "ωB97M-V": 2.16}], "agreement": {"margin": 0.03, "all methods but RPBE": {"on_each_member's_sign": {"agree": 2, "disagree": 0}, "on_each_pair's_order": {"agree": 0, "disagree": 0, "too_close_to_tell": 1}}, "all methods": {"on_each_member's_sign": {"agree": 2, "disagree": 0}, "on_each_pair's_order": {"agree": 0, "disagree": 0, "too_close_to_tell": 1}}, "HSE06-D3(BJ) against r²SCAN+rVV10": {"on_each_member's_sign": {"agree": 2, "disagree": 0}, "on_each_pair's_order": {"agree": 1, "disagree": 0}, "mean_difference": -0.145, "mean_absolute_difference_as_percent_of_the_mean_size": 6.7, "mean_absolute_difference_in_changes_between_members_as_percent_of_their_mean_size": 42.9}, "rev-vdW-DF2 against r²SCAN+rVV10": {"on_each_member's_sign": {"agree": 2, "disagree": 0}, "on_each_pair's_order": {"agree": 1, "disagree": 0}, "mean_difference": -0.415, "mean_absolute_difference_as_percent_of_the_mean_size": 19.2, "mean_absolute_difference_in_changes_between_members_as_percent_of_their_mean_size": 14.3}, "ωB97M-V against r²SCAN+rVV10": {"on_each_member's_sign": {"agree": 2, "disagree": 0}, "on_each_pair's_order": {"agree": 0, "disagree": 0, "too_close_to_tell": 1}, "mean_difference": -0.02, "mean_absolute_difference_as_percent_of_the_mean_size": 0.9, "mean_absolute_difference_in_changes_between_members_as_percent_of_their_mean_size": 57.1}, "RPBE against r²SCAN+rVV10": {"on_each_member's_sign": {"agree": 2, "disagree": 0}, "on_each_pair's_order": {"agree": 0, "disagree": 0, "too_close_to_tell": 1}, "mean_difference": -1.67, "mean_absolute_difference_as_percent_of_the_mean_size": 76.9, "mean_absolute_difference_in_changes_between_members_as_percent_of_their_mean_size": 100.0}}}, {"quantity": "the saddle's energy from the gas, in eV", "methods_and_checks": ["A model of a step in thermal atomic layer etching. Materials and reagents are varied systematically, so this pair needn't be a known or workable etch. A star marks what is bound to the surface. Each gas is the one written molecule, though some would condense or form dimers, as those of Al and Ga do strongly. Plane-wave PAW DFT on slabs in the DFT code, with no zero-point terms. A learned potential proposed the structures, r²SCAN+rVV10 converged them, and any other method is a single point on those. This sort missed our check against the temperatures at which chlorosilanes begin to exchange Cl for F on fluoride powders, which tests only an order. Over 14 cases, the path's highest point over the free reagent in r²SCAN+rVV10 put 16 of 22 like pairs (73%) in the measured order, where the mark was 75% and chance gives 50%. No other reagent or sort of surface was tested. Si(CH₃)₄, which doesn't react, lay above SiCl₄ on 5 of the 5 fluorides that have both values, where the mark was 5 of 6. No single step's measured barrier was found. RPBE has no dispersion term, so can put a state that dispersion binds, as it does a large adsorbed molecule, far too high. The methods' agreement is therefore also counted without it. A search with twice the effort and another seed led DFT to a highest saddle or a product over 0.1 eV lower in 8 of 28 repeated cases (by up to 1.19 eV), and to another sort of outcome in 3. On bare oxides alone, it found a lower one in 4 of 7. "], "members": [{"member": "HfF₄(100)", "note": "F* + Al(C₂H₅)₃ → C₂H₅* + AlF(C₂H₅)₂. Al goes to a terminal F of the same Hf atom. The Al–F bond is already made at the path's start, and its forming may have a barrier. In r²SCAN+rVV10 this path's own products lie 1.6 eV above the saddle.", "r²SCAN+rVV10": -1.52, "HSE06-D3(BJ)": -1.4, "rev-vdW-DF2": -1.12, "RPBE": 0.34, "ωB97M-V": -1.55}, {"member": "amorphous HfF₄", "note": "F* + Al(C₂H₅)₃ → C₂H₅* + AlF(C₂H₅)₂. Al goes to a terminal F of the same Hf atom. The Al–F bond is already made at the path's start, and its forming may have a barrier. In r²SCAN+rVV10 this path's own products lie 1.6 eV above the saddle. Its own record lists a doubt.", "r²SCAN+rVV10": -1.47, "HSE06-D3(BJ)": -1.45, "rev-vdW-DF2": -1.17, "RPBE": 0.0, "ωB97M-V": -1.44}], "agreement": {"margin": 0.03, "all methods but RPBE": {"on_each_member's_sign": {"agree": 2, "disagree": 0}, "on_each_pair's_order": {"agree": 0, "disagree": 1}}, "all methods": {"on_each_member's_sign": {"agree": 0, "disagree": 1, "too_close_to_tell": 1}, "on_each_pair's_order": {"agree": 0, "disagree": 1}}, "HSE06-D3(BJ) against r²SCAN+rVV10": {"on_each_member's_sign": {"agree": 2, "disagree": 0}, "on_each_pair's_order": {"agree": 0, "disagree": 1}, "mean_difference": 0.07, "mean_absolute_difference_as_percent_of_the_mean_size": 4.7, "mean_absolute_difference_in_changes_between_members_as_percent_of_their_mean_size": 200.0}, "rev-vdW-DF2 against r²SCAN+rVV10": {"on_each_member's_sign": {"agree": 2, "disagree": 0}, "on_each_pair's_order": {"agree": 0, "disagree": 1}, "mean_difference": 0.35, "mean_absolute_difference_as_percent_of_the_mean_size": 23.4, "mean_absolute_difference_in_changes_between_members_as_percent_of_their_mean_size": 200.0}, "ωB97M-V against r²SCAN+rVV10": {"on_each_member's_sign": {"agree": 2, "disagree": 0}, "on_each_pair's_order": {"agree": 1, "disagree": 0}, "mean_difference": 0.0, "mean_absolute_difference_as_percent_of_the_mean_size": 2.0, "mean_absolute_difference_in_changes_between_members_as_percent_of_their_mean_size": 120.0}, "RPBE against r²SCAN+rVV10": {"on_each_member's_sign": {"agree": 0, "disagree": 1, "too_close_to_tell": 1}, "on_each_pair's_order": {"agree": 0, "disagree": 1}, "mean_difference": 1.67, "mean_absolute_difference_as_percent_of_the_mean_size": 111.4, "mean_absolute_difference_in_changes_between_members_as_percent_of_their_mean_size": 780.0}}}, {"quantity": "the adsorption energy, in eV", "methods_and_checks": ["A model of a step in thermal atomic layer etching. Materials and reagents are varied systematically, so this pair needn't be a known or workable etch. A star marks what is bound to the surface. Each gas is the one written molecule, though some would condense or form dimers, as those of Al and Ga do strongly. Plane-wave PAW DFT on slabs in the DFT code, with no zero-point terms. A learned potential proposed the structures, r²SCAN+rVV10 converged them, and any other method is a single point on those. This sort missed our check against the temperatures at which chlorosilanes begin to exchange Cl for F on fluoride powders, which tests only an order. Over 14 cases, the path's highest point over the free reagent in r²SCAN+rVV10 put 16 of 22 like pairs (73%) in the measured order, where the mark was 75% and chance gives 50%. No other reagent or sort of surface was tested. Si(CH₃)₄, which doesn't react, lay above SiCl₄ on 5 of the 5 fluorides that have both values, where the mark was 5 of 6. No single step's measured barrier was found. RPBE has no dispersion term, so can put a state that dispersion binds, as it does a large adsorbed molecule, far too high. The methods' agreement is therefore also counted without it. A search with twice the effort and another seed led DFT to a highest saddle or a product over 0.1 eV lower in 8 of 28 repeated cases (by up to 1.19 eV), and to another sort of outcome in 3. On bare oxides alone, it found a lower one in 4 of 7. "], "members": [{"member": "HfF₄(100)", "note": "F* + Al(C₂H₅)₃ → C₂H₅* + AlF(C₂H₅)₂. The gas is bound as an adduct, by its Al to the surface's F.", "r²SCAN+rVV10": -1.78, "HSE06-D3(BJ)": -1.64, "rev-vdW-DF2": -1.34, "RPBE": 0.21, "ωB97M-V": -1.75}, {"member": "amorphous HfF₄", "note": "F* + Al(C₂H₅)₃ → C₂H₅* + AlF(C₂H₅)₂. The gas is bound as an adduct, by its Al to the surface's F. Its own record lists a doubt.", "r²SCAN+rVV10": -1.55, "HSE06-D3(BJ)": -1.52, "rev-vdW-DF2": -1.24, "RPBE": 0.0, "ωB97M-V": -1.49}], "agreement": {"margin": 0.03, "all methods but RPBE": {"on_each_member's_sign": {"agree": 2, "disagree": 0}, "on_each_pair's_order": {"agree": 1, "disagree": 0}}, "all methods": {"on_each_member's_sign": {"agree": 0, "disagree": 1, "too_close_to_tell": 1}, "on_each_pair's_order": {"agree": 0, "disagree": 1}}, "HSE06-D3(BJ) against r²SCAN+rVV10": {"on_each_member's_sign": {"agree": 2, "disagree": 0}, "on_each_pair's_order": {"agree": 1, "disagree": 0}, "mean_difference": 0.085, "mean_absolute_difference_as_percent_of_the_mean_size": 5.1, "mean_absolute_difference_in_changes_between_members_as_percent_of_their_mean_size": 47.8}, "rev-vdW-DF2 against r²SCAN+rVV10": {"on_each_member's_sign": {"agree": 2, "disagree": 0}, "on_each_pair's_order": {"agree": 1, "disagree": 0}, "mean_difference": 0.375, "mean_absolute_difference_as_percent_of_the_mean_size": 22.5, "mean_absolute_difference_in_changes_between_members_as_percent_of_their_mean_size": 56.5}, "ωB97M-V against r²SCAN+rVV10": {"on_each_member's_sign": {"agree": 2, "disagree": 0}, "on_each_pair's_order": {"agree": 1, "disagree": 0}, "mean_difference": 0.045, "mean_absolute_difference_as_percent_of_the_mean_size": 2.7, "mean_absolute_difference_in_changes_between_members_as_percent_of_their_mean_size": 13.0}, "RPBE against r²SCAN+rVV10": {"on_each_member's_sign": {"agree": 0, "disagree": 1, "too_close_to_tell": 1}, "on_each_pair's_order": {"agree": 0, "disagree": 1}, "mean_difference": 1.77, "mean_absolute_difference_as_percent_of_the_mean_size": 106.3, "mean_absolute_difference_in_changes_between_members_as_percent_of_their_mean_size": 191.3}}}, {"quantity": "the reaction energy, in eV", "methods_and_checks": ["A model of a step in thermal atomic layer etching. Materials and reagents are varied systematically, so this pair needn't be a known or workable etch. A star marks what is bound to the surface. Each gas is the one written molecule, though some would condense or form dimers, as those of Al and Ga do strongly. Plane-wave PAW DFT on slabs in the DFT code, with no zero-point terms. A learned potential proposed the structures, r²SCAN+rVV10 converged them, and any other method is a single point on those. This sort missed our check against the temperatures at which chlorosilanes begin to exchange Cl for F on fluoride powders, which tests only an order. Over 14 cases, the path's highest point over the free reagent in r²SCAN+rVV10 put 16 of 22 like pairs (73%) in the measured order, where the mark was 75% and chance gives 50%. No other reagent or sort of surface was tested. Si(CH₃)₄, which doesn't react, lay above SiCl₄ on 5 of the 5 fluorides that have both values, where the mark was 5 of 6. No single step's measured barrier was found. RPBE has no dispersion term, so can put a state that dispersion binds, as it does a large adsorbed molecule, far too high. The methods' agreement is therefore also counted without it. A search with twice the effort and another seed led DFT to a highest saddle or a product over 0.1 eV lower in 8 of 28 repeated cases (by up to 1.19 eV), and to another sort of outcome in 3. On bare oxides alone, it found a lower one in 4 of 7. "], "members": [{"member": "HfF₄(100)", "note": "F* + Al(C₂H₅)₃ → C₂H₅* + AlF(C₂H₅)₂. The surface after is in the lowest form that was found with the ligand on that atom, and not the path's own. r²SCAN+rVV10 chose that product, and in RPBE the path's own is lower.", "r²SCAN+rVV10": -0.08, "rev-vdW-DF2": 0.03, "RPBE": 0.46, "HSE06-D3(BJ)": -0.04, "ωB97M-V": -0.06}, {"member": "amorphous HfF₄", "note": "F* + Al(C₂H₅)₃ → C₂H₅* + AlF(C₂H₅)₂. The surface after is in the lowest form that was found with the ligand on that atom, and not the path's own. r²SCAN+rVV10 chose that product, and in RPBE the path's own is lower. Its own record lists a doubt.", "r²SCAN+rVV10": -0.02, "rev-vdW-DF2": 0.07, "RPBE": 0.47, "HSE06-D3(BJ)": 0.03, "ωB97M-V": 0.02}], "agreement": {"margin": 0.03, "all methods but RPBE": {"on_each_member's_sign": {"agree": 0, "disagree": 0, "too_close_to_tell": 2}, "on_each_pair's_order": {"agree": 1, "disagree": 0}}, "all methods": {"on_each_member's_sign": {"agree": 0, "disagree": 1, "too_close_to_tell": 1}, "on_each_pair's_order": {"agree": 0, "disagree": 0, "too_close_to_tell": 1}}, "rev-vdW-DF2 against r²SCAN+rVV10": {"on_each_member's_sign": {"agree": 0, "disagree": 0, "too_close_to_tell": 2}, "on_each_pair's_order": {"agree": 1, "disagree": 0}, "mean_difference": 0.1, "mean_absolute_difference_as_percent_of_the_mean_size": 200.0, "mean_absolute_difference_in_changes_between_members_as_percent_of_their_mean_size": 33.3}, "HSE06-D3(BJ) against r²SCAN+rVV10": {"on_each_member's_sign": {"agree": 1, "disagree": 0, "too_close_to_tell": 1}, "on_each_pair's_order": {"agree": 1, "disagree": 0}, "mean_difference": 0.045, "mean_absolute_difference_as_percent_of_the_mean_size": 90.0, "mean_absolute_difference_in_changes_between_members_as_percent_of_their_mean_size": 16.7}, "ωB97M-V against r²SCAN+rVV10": {"on_each_member's_sign": {"agree": 1, "disagree": 0, "too_close_to_tell": 1}, "on_each_pair's_order": {"agree": 1, "disagree": 0}, "mean_difference": 0.03, "mean_absolute_difference_as_percent_of_the_mean_size": 60.0, "mean_absolute_difference_in_changes_between_members_as_percent_of_their_mean_size": 33.3}, "RPBE against r²SCAN+rVV10": {"on_each_member's_sign": {"agree": 0, "disagree": 1, "too_close_to_tell": 1}, "on_each_pair's_order": {"agree": 0, "disagree": 0, "too_close_to_tell": 1}, "mean_difference": 0.515, "mean_absolute_difference_as_percent_of_the_mean_size": 1030.0, "mean_absolute_difference_in_changes_between_members_as_percent_of_their_mean_size": 83.3}}}]}